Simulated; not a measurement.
{"formula": "V3Au", "space_group": "Pm-3n", "property": "altermagnetism and spin splitting", "method": {"name": "r²SCAN", "program": "dft", "known_error": "Its classing of a given order agreed with a second analysis for all 137 antiferromagnets in our tests, so it is as sure as the calculated order and structure."}, "notes": ["The values leave out spin–orbit coupling.", "The remaining notes are on the crystal's structure and ground state.", "r²SCAN can give a metal moments that are too large, or that the real one lacks, and can choose the wrong order."], "caution": "The crystal's structure or ground state is in some doubt; see the notes after the results.", "values": {"is_altermagnet": false, "largest_spin_moment_within_a_sphere_μB": 1.15, "best_other_order_less_best_altermagnet_meV_per_magnetic_atom": -28}, "structure": {"cell": {"a": 4.884}, "sites": [["V", "6c", 0.25, 0, 0.5], ["Au", "2a", 0, 0, 0]], "relaxed_in": "r²SCAN", "starting_structure": "a calculated one from the Materials Project"}, "ground_state": {"method": "r²SCAN", "program": "dft", "energy_above_hull_meV_per_atom": 0, "magnetic_order": "antiferromagnetic"}, "notes_on_the_results": {"notes": ["In the calculated order, spins are opposed in all of the V–V pairs at 2.44 Å and in half at 2.99 Å. The real crystal's pattern can be another.", "It isn't an altermagnet, since an inversion takes one spin's atoms to the other's, which makes the two spins' bands the same at every k-point. Of the orders that were searched, the best altermagnet lies 28 meV per V higher. That compares the best order of each sort on the structure and k-points of the search's rougher runs, and so leaves out what each gains by relaxing.", "The remaining notes are on the crystal's structure and ground state.", "In its magnetic order, a distortion strains the crystal by up to 0.6%, which is averaged out in the structure that is given."]}}